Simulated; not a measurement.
{"material": "amorphous SiO₂/largely crystalline HfO₂ with an oxide layer of 50% Be and 50% Nb, at 10.9×10¹⁴ cations/cm²", "family": "thinner and thicker dipole layers between amorphous silica and largely crystalline hafnia", "design": {"dopant": "Nb", "codopant": "Be", "share": 50, "cations": 12}, "added_cations_1e14_per_cm2": {"Be": 5.44, "Nb": 5.44}, "method": "Learned potentials made this structure. NEP89 quenched the two films, and PET-MAD relaxed them, and then, with every mass set to 25 u, melted the middle of the stack at 5000 K, held it at 3200 K for 4.5 ps, cooled it to 1400 K in 9 ps and then to 100 K, and relaxed it. r²SCAN at 500 eV (PAW, Γ point, dipole correction) then relaxed it for up to 12 steps, towards 0.12 eV/Å. Atoms tagged 0 stayed where the potentials put them, and those tagged 2 moved as one body. The undoped stacks' and crystalline oxides' values were calculated beforehand in the DFT code, with the same PAW files. A threshold shift is the vacuum step of a blank, which is the same stack with a layer of HfO₂, less this stack's. The blank's layer has as many cations as this one. What HSE06 adds to the blank is taken from a blank with eight. No cell was tested for whether bonds still join the silica to the hafnia.", "check_against_measurements": "At this dose the method failed its check. With La, Al and Y, mean shifts from the blank were 0.37 V off, where predicting no shift gives 0.29, though the three came out in the measured order. From the stack with no layer, which wasn't the check's zero, they were 0.20 V off. The measured values were interpolated or scaled from other doses, and the other elements and quantities are unchecked at this one. No measured shift was compared for Be. No measured shift was compared for Nb.", "limits": "There is no silicon channel, gate metal or fixed charge, and the layer was put at the interface by hand. The potentials have no explicit long-range electrostatics. PET-MAD's energies favour large dipoles more than r²SCAN's do, so it probably exaggerates differences between layers. The slab's free faces can set its gap. The melt's height is fixed by an assumed volume for each oxide, which the added thickness mostly repeats.", "note": "This is one small glass. Its step scatters from glass to glass by 0.6 to 1.2 V, depending on the layer, so only the mean of many is a prediction. A state's shares are as the DFT code divides it among the atoms, and another division would give other shares.", "zero_of_the_shifts": "The blank only adds HfO₂ to HfO₂, which should shift nothing, yet its vacuum step lies 0.41 ± 0.05 V from that of the stack with no layer, for an unknown cause. So the zero of these shifts is unsure by about that much, and those from the blank were mostly more negative than the measured ones. This layer's mean shift is negative from the blank and positive from the stack with no layer, so the calculation doesn't show which way it moves a threshold.", "threshold_shift_of_all_cells_V": {"mean": -0.128, "standard_error": 0.07, "cells": 126, "mean_from_the_stack_with_no_layer": 0.292}, "r2SCAN": {"vacuum_step_hafnia_less_silica_eV": -1.913, "slab_gap_eV": 2.914, "highest_filled_state_shares": {"O": 0.95, "Si": 0.04, "Hf": 0.0, "Be": 0.02, "Nb": 0.0}, "lowest_empty_state_shares": {"O": 0.3, "Si": 0.01, "Hf": 0.01, "Be": 0.01, "Nb": 0.67}, "threshold_shift_V": 0.363, "largest_force_left_eV_per_angstrom": 0.109, "dopants": {"Be": {"effective_coordination_number": 3.26, "oxygen_bond_angstrom": 1.584, "share_of_its_oxygens_on_Si": 0.65, "share_of_its_oxygens_on_Hf": 0.29}, "Nb": {"effective_coordination_number": 4.81, "oxygen_bond_angstrom": 1.938, "share_of_its_oxygens_on_Si": 0.17, "share_of_its_oxygens_on_Hf": 0.48}}, "Si_O_Si_bridges": 40, "oxygens_on_one_Si": 15, "O_O_bonds": 0}, "structure_from_the_learned_potentials": {"cell_angstrom": [10.5, 10.5, 30.0], "elements": "O Si Si O O O Si O O O O Si O Si Si O Si Si O O O Si Si O O O O O O O O O Si O O O Si Si O O O Si O O O O Si O Si O Si O O O O Si O O Si Si O O Si Si O O Si O Si O O O Hf O O Hf O O Hf O O O Hf Hf Hf O O Hf O O Hf O O Hf O O O Hf O O O O O O Hf Hf O O O O O O O O O O O Hf Hf O O O O O O Hf Hf O O Hf O O Hf Hf Hf O O O O Hf O Hf Hf Hf Be Nb O O Nb Be O O O O O O O O Be O O O O O Be O O Be Nb Nb O O Be Nb O Nb O", "tags": "110111100111101011111011101101111001010000000011000001100111110010010000122122112221122122111222111111122111211212221221112122122211222221111221111111111111111111111111111111111", "positions_angstrom": [[1.521, 2.559, 9.765], [1.719, 8.054, 9.593], [0.545, 3.571, 8.968], [8.619, 0.134, 16.233], [10.349, 4.538, 10.017], [0.746, 0.074, 15.558], [2.253, 0.582, 15.147], [4.433, 6.752, 5.382], [5.133, 9.379, 5.877], [5.115, 0.67, 10.622], [4.833, 5.457, 9.63], [10.114, 4.372, 11.607], [8.431, 4.761, 15.024], [8.955, 9.348, 7.018], [4.936, 5.587, 12.744], [5.259, 4.156, 5.437], [8.468, 9.163, 13.164], [9.559, 7.141, 11.09], [6.428, 5.74, 13.223], [7.302, 9.849, 9.576], [8.841, 3.396, 11.85], [8.358, 6.497, 8.272], [4.204, 8.393, 11.35], [8.056, 1.807, 9.835], [3.226, 1.962, 11.864], [4.256, 7.725, 7.819], [6.257, 2.694, 11.788], [1.078, 1.062, 11.924], [6.817, 6.023, 8.195], [4.258, 6.817, 11.968], [0.381, 7.847, 10.466], [9.939, 5.897, 12.097], [5.718, 10.153, 9.576], [9.848, 2.943, 7.994], [9.446, 10.3, 8.232], [1.9, 5.445, 15.465], [4.066, 5.213, 5.816], [1.749, 2.447, 11.368], [5.896, 3.523, 7.848], [5.955, 1.586, 5.922], [10.474, 4.151, 5.705], [6.244, 3.152, 6.302], [1.408, 8.662, 8.055], [2.59, 8.597, 5.814], [10.284, 9.016, 6.092], [8.441, 7.936, 7.592], [7.548, 2.944, 10.898], [9.552, 10.444, 10.796], [6.064, 0.06, 6.536], [7.864, 3.404, 6.115], [1.165, 8.214, 6.522], [2.559, 4.74, 5.368], [1.379, 4.453, 7.871], [8.627, 8.088, 11.989], [5.186, 8.642, 10.099], [1.242, 4.994, 6.319], [0.971, 6.608, 6.351], [2.488, 6.627, 9.381], [5.644, 10.187, 13.535], [8.618, 0.28, 9.581], [7.16, 10.108, 12.92], [7.189, 4.256, 10.008], [9.262, 3.897, 6.78], [3.867, 6.323, 8.608], [2.714, 8.789, 10.729], [5.434, 0.229, 8.036], [4.122, 8.143, 6.221], [8.722, 6.642, 9.824], [6.134, 4.733, 8.909], [9.126, 5.378, 7.422], [7.634, 10.082, 6.379], [3.843, 5.244, 7.414], [10.296, 0.642, 17.369], [5.492, 7.695, 22.816], [5.491, 10.418, 22.622], [5.208, 10.222, 16.911], [8.992, 7.694, 22.814], [7.244, 5.208, 24.577], [0.42, 7.622, 19.288], [2.27, 8.49, 19.984], [8.994, 10.418, 22.622], [0.241, 2.768, 24.627], [8.992, 3.916, 24.204], [9.074, 5.057, 20.549], [7.202, 2.38, 19.012], [3.741, 5.209, 24.577], [8.99, 2.444, 22.814], [3.691, 7.308, 19.082], [3.741, 8.017, 24.629], [7.242, 2.767, 24.632], [9.054, 0.04, 20.536], [5.924, 0.728, 18.632], [3.182, 10.433, 16.286], [8.993, 9.165, 24.206], [0.242, 8.017, 24.628], [0.243, 10.459, 24.579], [5.491, 6.053, 19.056], [1.993, 4.691, 20.461], [4.181, 4.312, 13.28], [1.914, 6.17, 19.084], [3.955, 9.097, 18.019], [1.636, 8.06, 17.315], [5.288, 1.647, 16.041], [0.241, 5.209, 24.577], [1.993, 3.915, 24.203], [7.053, 7.457, 19.34], [1.514, 0.092, 18.386], [10.477, 9.154, 20.479], [7.242, 10.458, 24.579], [6.994, 5.993, 17.044], [4.015, 6.311, 17.189], [8.994, 5.168, 22.619], [0.132, 3.912, 20.399], [1.993, 10.418, 22.622], [5.493, 5.169, 22.621], [5.493, 2.444, 22.816], [7.188, 1.161, 20.91], [5.493, 3.915, 24.204], [7.242, 6.58, 23.103], [5.559, 3.625, 18.505], [7.332, 3.813, 20.427], [3.774, 6.215, 20.941], [1.993, 2.443, 22.814], [5.272, 8.374, 20.033], [3.742, 2.768, 24.63], [3.742, 1.328, 23.105], [5.32, 4.709, 20.595], [7.243, 8.017, 24.631], [1.991, 5.169, 22.62], [1.992, 9.165, 24.204], [3.713, 3.644, 20.725], [3.75, 0.573, 20.805], [0.241, 6.579, 23.103], [5.493, 9.165, 24.206], [0.241, 1.329, 23.104], [1.992, 7.695, 22.812], [3.742, 10.459, 24.58], [7.608, 9.172, 20.205], [5.045, 1.241, 13.468], [1.85, 10.388, 20.448], [0.298, 1.107, 21.008], [7.241, 1.329, 23.105], [3.742, 6.58, 23.103], [5.593, 10.281, 20.46], [2.499, 9.555, 17.511], [0.927, 6.936, 15.954], [8.267, 3.603, 17.745], [3.749, 3.827, 16.337], [8.393, 8.83, 16.461], [7.012, 4.927, 14.395], [7.261, 6.367, 21.009], [8.962, 6.457, 18.973], [0.891, 8.053, 14.534], [0.155, 6.446, 20.981], [1.007, 3.677, 12.131], [2.252, 10.286, 13.721], [5.66, 9.665, 15.059], [4.61, 9.271, 12.648], [2.478, 0.663, 12.481], [9.917, 9.973, 13.288], [2.659, 2.139, 14.91], [5.928, 4.217, 15.341], [8.232, 8.446, 14.597], [8.949, 1.216, 18.841], [10.312, 0.23, 11.978], [9.485, 7.079, 16.327], [0.171, 5.086, 17.114], [0.685, 9.585, 14.2], [4.587, 2.797, 14.829], [1.732, 3.835, 16.798], [6.788, 8.729, 17.462], [0.541, 2.418, 16.705], [5.028, 1.741, 11.714], [5.267, 4.988, 17.168], [2.18, 3.705, 18.509], [8.732, 5.133, 16.78], [9.717, 9.083, 17.912]]}, "structure_after_r2SCAN": {"cell_angstrom": [10.5, 10.5, 30.0], "elements": "O Si Si O O O Si O O O O Si O Si Si O Si Si O O O Si Si O O O O O O O O O Si O O O Si Si O O O Si O O O O Si O Si O Si O O O O Si O O Si Si O O Si Si O O Si O Si O O O Hf O O Hf O O Hf O O O Hf Hf Hf O O Hf O O Hf O O Hf O O O Hf O O O O O O Hf Hf O O O O O O O O O O O Hf Hf O O O O O O Hf Hf O O Hf O O Hf Hf Hf O O O O Hf O Hf Hf Hf Be Nb O O Nb Be O O O O O O O O Be O O O O O Be O O Be Nb Nb O O Be Nb O Nb O", "tags": "110111100111101011111011101101111001010000000011000001100111110010010000122122112221122122111222111111122111211212221221112122122211222221111221111111111111111111111111111111111", "positions_angstrom": [[1.559, 2.583, 9.741], [1.731, 8.058, 9.585], [0.545, 3.571, 8.968], [8.666, 0.223, 16.138], [10.343, 4.515, 10.028], [0.791, 0.165, 15.506], [2.293, 0.683, 15.104], [4.433, 6.752, 5.382], [5.133, 9.379, 5.877], [5.096, 0.673, 10.61], [4.833, 5.454, 9.627], [10.11, 4.344, 11.614], [8.486, 4.896, 15.095], [8.955, 9.348, 7.018], [5.021, 5.66, 12.725], [5.259, 4.156, 5.437], [8.511, 9.202, 13.125], [9.584, 7.127, 11.084], [6.502, 5.843, 13.229], [7.3, 9.865, 9.576], [8.826, 3.389, 11.857], [8.358, 6.497, 8.272], [4.219, 8.424, 11.329], [8.056, 1.824, 9.809], [3.26, 2.015, 11.851], [4.256, 7.725, 7.819], [6.255, 2.699, 11.762], [1.169, 0.978, 11.779], [6.817, 6.023, 8.195], [4.303, 6.863, 11.958], [0.405, 7.848, 10.478], [9.96, 5.878, 12.093], [5.716, 10.162, 9.565], [9.848, 2.943, 7.994], [9.446, 10.3, 8.232], [2.014, 5.528, 15.346], [4.066, 5.213, 5.816], [1.772, 2.432, 11.334], [5.896, 3.523, 7.848], [5.955, 1.586, 5.922], [10.474, 4.151, 5.705], [6.244, 3.152, 6.302], [1.408, 8.662, 8.055], [2.59, 8.597, 5.814], [10.284, 9.016, 6.092], [8.441, 7.936, 7.592], [7.55, 2.95, 10.88], [9.519, 10.467, 10.8], [6.064, 0.06, 6.536], [7.864, 3.404, 6.115], [1.165, 8.214, 6.522], [2.559, 4.74, 5.368], [1.379, 4.453, 7.871], [8.67, 8.092, 11.986], [5.206, 8.65, 10.085], [1.242, 4.994, 6.319], [0.971, 6.608, 6.351], [2.493, 6.626, 9.39], [5.669, 10.224, 13.489], [8.611, 0.294, 9.568], [7.188, 10.131, 12.876], [7.198, 4.268, 10.004], [9.262, 3.897, 6.78], [3.867, 6.323, 8.608], [2.731, 8.808, 10.71], [5.434, 0.229, 8.036], [4.122, 8.143, 6.221], [8.742, 6.635, 9.822], [6.134, 4.733, 8.909], [9.126, 5.378, 7.422], [7.634, 10.082, 6.379], [3.843, 5.244, 7.414], [10.316, 0.796, 17.28], [5.469, 7.707, 22.672], [5.468, 10.431, 22.478], [5.244, 10.314, 16.839], [8.968, 7.707, 22.67], [7.22, 5.221, 24.433], [0.407, 7.701, 19.202], [2.249, 8.554, 19.89], [8.971, 10.43, 22.479], [0.218, 2.78, 24.483], [8.968, 3.928, 24.06], [9.044, 5.048, 20.378], [7.209, 2.456, 18.977], [3.718, 5.222, 24.433], [8.966, 2.456, 22.67], [3.656, 7.405, 18.951], [3.718, 8.03, 24.485], [7.218, 2.779, 24.489], [9.036, 0.043, 20.381], [5.934, 0.82, 18.546], [3.233, 10.531, 16.225], [8.97, 9.177, 24.062], [0.219, 8.029, 24.485], [0.219, 10.472, 24.436], [5.422, 6.099, 18.946], [1.967, 4.762, 20.309], [4.282, 4.368, 13.248], [1.901, 6.251, 18.931], [3.977, 9.275, 18.037], [1.738, 8.186, 17.234], [5.388, 1.731, 15.98], [0.217, 5.222, 24.433], [1.969, 3.927, 24.06], [7.009, 7.484, 19.198], [1.524, 0.214, 18.289], [10.491, 9.186, 20.444], [7.218, 10.47, 24.436], [7.037, 6.151, 17.03], [4.102, 6.49, 17.013], [8.97, 5.181, 22.476], [0.133, 3.941, 20.258], [1.969, 10.43, 22.478], [5.469, 5.181, 22.477], [5.469, 2.456, 22.673], [7.177, 1.178, 20.787], [5.469, 3.928, 24.06], [7.218, 6.592, 22.96], [5.626, 3.712, 18.389], [7.272, 3.816, 20.45], [3.729, 6.254, 20.802], [1.969, 2.456, 22.671], [5.269, 8.381, 19.945], [3.719, 2.78, 24.486], [3.718, 1.341, 22.961], [5.284, 4.736, 20.468], [7.219, 8.029, 24.487], [1.968, 5.181, 22.477], [1.969, 9.177, 24.061], [3.669, 3.687, 20.562], [3.743, 0.632, 20.703], [0.218, 6.591, 22.959], [5.469, 9.178, 24.062], [0.217, 1.341, 22.96], [1.968, 7.708, 22.669], [3.718, 10.471, 24.437], [7.581, 9.196, 20.064], [5.063, 1.268, 13.439], [1.837, 10.456, 20.339], [0.266, 1.146, 20.864], [7.218, 1.342, 22.962], [3.718, 6.592, 22.959], [5.564, 10.309, 20.316], [2.534, 9.687, 17.454], [1.043, 7.026, 15.885], [8.416, 3.881, 17.991], [3.856, 3.948, 16.244], [8.44, 8.933, 16.419], [7.111, 5.028, 14.394], [7.26, 6.389, 20.847], [8.988, 6.51, 18.833], [0.978, 8.137, 14.465], [0.134, 6.454, 20.837], [0.978, 3.6, 12.146], [2.31, 10.387, 13.688], [5.688, 9.696, 15.009], [4.612, 9.323, 12.617], [2.57, 0.65, 12.393], [9.964, 10.011, 13.251], [2.685, 2.266, 14.962], [6.039, 4.266, 15.293], [8.284, 8.499, 14.57], [8.927, 1.308, 18.734], [10.368, 0.216, 11.921], [9.618, 7.237, 16.333], [0.282, 5.213, 16.953], [0.737, 9.665, 14.165], [4.678, 2.887, 14.776], [1.802, 3.894, 16.589], [6.806, 8.84, 17.38], [0.479, 2.554, 16.593], [5.019, 1.765, 11.686], [5.319, 5.128, 17.076], [2.206, 3.819, 18.307], [8.847, 5.304, 16.839], [9.721, 9.215, 17.912]]}, "run_times": ["melt and quench of 2 cells with the learned potential PET-MAD, 64 runs (177 atoms): 2,100 to 5,420 s each on 4 vCPUs (AMD EPYC, Intel Xeon).", "r²SCAN relaxation, 127 runs (177 atoms): 115 to 738 s each on 16 vCPUs (AMD EPYC, Intel Xeon).", "HSE06 single point, 4 runs (177 atoms): 435 to 541 s each on 16 vCPUs (AMD EPYC)."]}